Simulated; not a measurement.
{"conductor": "Cu (fcc)", "boundary": "Σ9 (111)/(-1-15)[1-10] asymmetric tilt boundary", "disorientation_deg": 38.9, "series": ["The resistance of grain boundaries in Cu (fcc): the misorientation of the (114) twin, on other planes through [1-10]", "The resistance of the Σ9 (111)/(-1-15)[1-10] asymmetric tilt boundary in cubic conductors"], "method": "Landauer transmission at zero bias between two semi-infinite perfect crystals, from plane-wave PAW DFT in our DFT code, in r²SCAN, PBEsol and LAK (the meta-GGA of Lebeda, Aschebrock and Kümmel), all on one structure. The junction's potential comes from a slab of 158 atoms, with about 15 Å or more of each crystal, k-points that span 38 Å or more, a Gaussian smearing of 0.1 eV and no search for lower electronic states. The program then solved that slab again with Fermi–Dirac occupations at 300 K, on k-points that it chose for an error of 1% in the resistance (288 inequivalent ones in r²SCAN, where the table of runs counts the first run's). Each crystal's potential comes from a bulk run of its own. The plane waves fade out smoothly around 450 eV in r²SCAN, 360 eV in PBEsol and 570 eV in LAK. The conductance per area, G, is averaged over the electrons' energies at 300 K, with the atoms at rest, and is summed over 697 inequivalent k-points in r²SCAN, which the program refined. With G₁ and G₂ the perfect crystals' ballistic conductances, the specific resistance is 1/G − (1/G₁ + 1/G₂)/2, a formula that takes the arriving electrons' directions to be randomised. 1 fΩ m² is 10⁻¹⁵ Ω m².", "structure_found_by": "The clean boundary is flat, ordered and at 0 K. 11,649 trials on interatomic potentials, ranked by the learned potential PET-MAD, proposed its forms. r²SCAN relaxed the best in a periodic bicrystal, whose boundaries are about 13 Å apart, and this is the lowest that ended soundly, or the simplest that ties with it. It was then set between two perfect crystals at r²SCAN's lattice, which were held at the offset of that bicrystal's grains, and r²SCAN relaxed the 25 Å between them again, in a slab with about 7 Å or more of each.", "tests": "On 15 ordered grain boundaries in 11 conductors, 25 Å of each crystal in the slab changed the resistance by at most 0.5%. Relaxing a region about 10 Å thicker around each of those boundaries changed its resistance by at most 2%. As a second code, SIESTA with TBtrans repeated 200 of our smaller ordered boundaries in PBEsol, on the same structures and by the same formula. Of those, 95 had a guest, and 183 were drawn at random. It gave no result on 2 more. Our DFT code's whole resistance differed from SIESTA's by a median 1.3%, and by at most 20%.", "lab_check": "This method missed its lab check. As a share of what measured polycrystals show for each boundary crossed, which is itself uncertain by up to twofold, the median resistance of clean coincidence boundaries was about 90% in Al, 20% in Cu and 20% in Ni. Against less certain measurements it was about 50% in Au and 80% in Mo. Aluminium's coherent twin resisted 9 times as much as in its one measurement, in each of two programs. Earlier studies by this method missed too, as real boundaries in bulk metals resisted more than the calculated ones.", "doubts": ["Some of these results are doubtful; see the notes after them."], "results": {"r²SCAN": {"specific_resistance_fOhm_m2": 0.143, "conductance_per_fOhm_m2": 0.9677, "perfect_crystal's_ballistic_conductance_per_fOhm_m2": {"lower grain": 1.12, "upper grain": 1.13}, "percent_of_channels_reflected": {"lower grain": 13.3, "upper grain": 14.4}, "percent_that_must_reflect_for_want_of_a_channel_at_the_same_wavevector_of_this_cell": {"lower grain": 4.0, "upper grain": 6.0}, "program's_estimate_of_the_k_sum's_error_in_the_conductance_percent": 0.3}, "PBEsol": {"specific_resistance_fOhm_m2": 0.144, "conductance_per_fOhm_m2": 0.9671, "perfect_crystal's_ballistic_conductance_per_fOhm_m2": {"lower grain": 1.12, "upper grain": 1.13}, "percent_of_channels_reflected": {"lower grain": 13.3, "upper grain": 14.7}, "percent_that_must_reflect_for_want_of_a_channel_at_the_same_wavevector_of_this_cell": {"lower grain": 4.0, "upper grain": 6.0}, "program's_estimate_of_the_k_sum's_error_in_the_conductance_percent": 0.2}, "LAK": {"specific_resistance_fOhm_m2": 0.146, "conductance_per_fOhm_m2": 0.9635, "perfect_crystal's_ballistic_conductance_per_fOhm_m2": {"lower grain": 1.12, "upper grain": 1.13}, "percent_of_channels_reflected": {"lower grain": 13.7, "upper grain": 14.5}, "percent_that_must_reflect_for_want_of_a_channel_at_the_same_wavevector_of_this_cell": {"lower grain": 4.0, "upper grain": 5.0}, "program's_estimate_of_the_k_sum's_error_in_the_conductance_percent": 0.3}}, "range_across_methods_as_percent_of_their_mean": 2.1, "resistivity_that_one_such_boundary_across_a_line_every_10_nm_would_add_uOhm_cm": {"r²SCAN": 1.43, "PBEsol": 1.44, "LAK": 1.46}, "the_boundary": {"about": "In r²SCAN, for the clean boundary in the periodic bicrystal. A bond joins atoms within 3.05 Å. An atom is disturbed if its neighbours lie, as a root mean square, over a tenth of the shortest bond from their places in either grain. The grains are distorted even in their middles, so the bicrystal's two boundaries interact. ", "lattice_constants_A": [3.576, 3.576, 3.576], "energy_J_m2": 0.731, "excess_volume_A3_per_A2": 0.14, "repeat's_area_A2": 33.2, "the_boundary's_plane_is": "no mirror or glide plane", "disturbed_atoms_per_nm2": 48.2, "net_bonds_missing_per_nm2": 6.0, "shortest_distances_A": {"bicrystal": {"Cu–Cu": 2.4}, "bulk": {"Cu–Cu": 2.53}}}, "its_electrons": {"method": "r²SCAN", "percent_reflected_at_0.15_eV_below_the_Fermi_level_at_it_and_0.15_eV_above": [13, 14, 15], "least_and_most_Bader_charge_e": {"between_the_crystals": {"Cu": [-0.04, 0.04]}, "in_the_lower_crystal": {"Cu": 0.0}}}, "structure": {"repeat_in_the_plane_A": [[2.5284, 0.0, 0.0], [0.0, 13.1378, 0.0]], "lower_crystal": {"fills_the_heights_below_A": -0.334, "vectors_A": [[-2.5284, 0.0, 0.0], [1.2642, -2.1896, 0.0], [1.2642, -0.7299, 2.0644]], "atoms_A": [["Cu", 1.896, 4.744, 4.827]]}, "atoms_between_A": [["Cu", 1.896, 6.202, 0.7], ["Cu", 0.632, 4.016, 0.701], ["Cu", 1.896, 1.831, 0.694], ["Cu", 0.632, 12.778, 0.689], ["Cu", 1.896, 10.585, 0.69], ["Cu", 0.632, 8.393, 0.693], ["Cu", 0.632, 5.478, 2.773], ["Cu", 1.896, 3.296, 2.772], ["Cu", 0.632, 1.113, 2.75], ["Cu", 1.896, 12.057, 2.746], ["Cu", 0.632, 9.863, 2.749], ["Cu", 1.896, 7.67, 2.755], ["Cu", 1.896, 4.75, 4.856], ["Cu", 0.632, 2.571, 4.839], ["Cu", 1.896, 0.392, 4.799], ["Cu", 0.632, 11.33, 4.802], ["Cu", 1.896, 9.137, 4.807], ["Cu", 0.632, 6.944, 4.819], ["Cu", 0.632, 8.415, 6.866], ["Cu", 1.896, 10.6, 6.862], ["Cu", 0.632, 12.81, 6.835], ["Cu", 1.896, 6.224, 6.886], ["Cu", 1.896, 1.853, 6.903], ["Cu", 0.632, 4.017, 6.947], ["Cu", 1.896, 12.094, 8.849], ["Cu", 1.896, 7.716, 8.925], ["Cu", 0.632, 9.867, 8.942], ["Cu", 0.632, 5.502, 8.939], ["Cu", 0.632, 1.139, 8.945], ["Cu", 1.896, 3.266, 9.073], ["Cu", 0.632, 11.403, 10.845], ["Cu", 0.632, 7.061, 10.945], ["Cu", 1.896, 0.444, 10.951], ["Cu", 1.896, 4.775, 10.967], ["Cu", 1.896, 9.291, 11.144], ["Cu", 0.632, 2.63, 11.419], ["Cu", 1.896, 11.874, 12.837], ["Cu", 0.632, 5.557, 12.873], ["Cu", 1.896, 7.75, 13.023], ["Cu", 1.896, 1.231, 13.22], ["Cu", 0.632, 9.886, 13.599], ["Cu", 1.896, 3.617, 13.725], ["Cu", 0.632, 12.726, 14.703], ["Cu", 1.896, 6.091, 14.847], ["Cu", 0.632, 1.988, 15.271], ["Cu", 1.896, 8.507, 15.336], ["Cu", 1.896, 10.91, 15.812], ["Cu", 0.632, 4.323, 15.96], ["Cu", 1.896, 0.273, 16.698], ["Cu", 0.632, 6.85, 16.792], ["Cu", 0.632, 9.288, 17.36], ["Cu", 1.896, 2.674, 17.371], ["Cu", 0.632, 11.676, 17.973], ["Cu", 1.896, 5.101, 18.042], ["Cu", 1.896, 7.586, 18.787], ["Cu", 0.632, 0.98, 18.746], ["Cu", 1.896, 10.009, 19.425], ["Cu", 0.632, 3.418, 19.43], ["Cu", 1.896, 12.416, 20.085], ["Cu", 0.632, 5.857, 20.108], ["Cu", 1.896, 1.719, 20.801], ["Cu", 0.632, 8.307, 20.822], ["Cu", 1.896, 4.158, 21.487], ["Cu", 0.632, 10.733, 21.49], ["Cu", 1.896, 6.593, 22.175], ["Cu", 0.632, 0.021, 22.165], ["Cu", 1.896, 9.032, 22.871], ["Cu", 0.632, 2.457, 22.861], ["Cu", 1.896, 11.466, 23.55], ["Cu", 0.632, 4.893, 23.547], ["Cu", 1.896, 0.759, 24.236], ["Cu", 0.632, 7.328, 24.24]], "upper_crystal": {"fills_the_heights_above_A": 24.579, "vectors_A": [[2.5284, 0.0, 0.0], [1.2642, 6.5689, 0.0], [0.0, 2.4329, 0.6881]], "atoms_A": [["Cu", 1.896, 5.141, 18.042]]}}, "notes_on_the_results": {"doubts": ["A lower candidate was set aside, since its grains had distorted to their middles or its relaxation hadn't ended."]}, "run_times": ["r²SCAN relaxation between two leads, in our DFT code (110 atoms): 19 s on one H200.", "r²SCAN transmission in our DFT code (158 atoms): 983 s on one H200.", "PBEsol transmission in our DFT code (158 atoms): 363 s on one H200.", "LAK transmission in our DFT code (158 atoms): 1,964 s on one H200."]}